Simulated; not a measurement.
{"reaction": "Bi(NHMe)3 → Bi(NHMe)2 + NHMe", "what": "Loss of NHMe from tris(methylamido)bismuth as a radical, in the gas", "ligands": {"NHMe": "methylamido"}, "about": "Each species is calculated as one uncharged molecule in vacuum, in its lowest form found, whatever its form in a real solid, liquid or vapour. Molecules are chosen to fill series, and some have never been made.", "series": ["Loss of NHMe from M(NHMe)3 as a radical, in the gas", "Loss of X from BiX3 as a radical, in the gas", "Loss of NHMe from Bi(NHMe)Z2 as a radical, in the gas"], "method": {"program": "The DFT code, in Gaussian basis sets, with all electrons and scalar relativity (X2C).", "structures": "Shapes, conformers and spins were searched with the learned potential OrbMol-v2. The lowest few of each spin were then relaxed in PBE0-D3(BJ), which also gave the harmonic vibrations. That used x2c-TZVPPall on C and H, and the energies' basis on other atoms.", "energies": "Single points on those structures, each with a search for lower electronic states, in x2c-TZVPPall (quadruple zeta from K on) with added diffuse functions, and with no counterpoise correction. Open shells are unrestricted, and so is a singlet where that lowers it. Each species has the spin that is lowest in ωB97M-V, which is the main method. ωB97M(2) is a double hybrid.", "CCSD(T)": "On restricted Hartree–Fock orbitals, in x2c-TZVPPall, plus MP2's change on going to x2c-QZVPPall with added diffuse functions. Hf to Hg instead have cc-pwCVTZ-PP and cc-pwCVQZ-PP, with core potentials. The valence is correlated, with any shells just under it, and the rest is frozen. It isn't extrapolated to a complete basis.", "thermal_terms": "An ideal gas at 1 bar, of rigid rotors with PBE0-D3(BJ)'s unscaled harmonic vibrations. The entropy of modes under about 100 cm⁻¹ is damped by Grimme's formula. Only one conformer counts, so entropies and free energies of floppy molecules are rough. All the methods share these terms, and the spin–orbit shift.", "charges_and_bond_orders": "Intrinsic charges and spin populations come from the DFT code's own form of intrinsic atomic orbitals, and bond orders are Wiberg–Mayer indices in similar orbitals.", "spin_orbit_coupling": "Its shift is that of self-consistent two-component PBE0, in a triple-zeta basis with spin–orbit core potentials on heavy atoms. A light degenerate radical has its first-order lowering instead, and a free F, Cl or Br atom has its hydride's shift plus that lowering (an atom's from the DFT code's built-in PBE atom)."}, "check_against_measurements": "This reaction counts as unchecked, as the check had too few cases like it. On 36 measured main-group bond enthalpies (nearly all to H, halogens or alkyls, and none of them to Ga or In), ωB97M-V is off by a mean of 10 kJ/mol (3.1%), and passes the marks that were set beforehand.", "check_of_the_search": "Of 139 random reactions that were searched again, with 2.5 times the effort and other random starts, 0 of 263 species and 2 of 32 saddles came out over 4 kJ/mol lower. The largest fall in a barrier was 41 kJ/mol (13%). The reaction enthalpies moved by a mean of 0.1 kJ/mol (0.04%). That leaves out 1 whose repeat hadn't ended.", "products_less_reactants": {"enthalpy_at_298_K_kJ_per_mol": {"ωB97M-V": 211.8, "PBE0-D3(BJ)": 205.9, "r²SCAN-D4": 197.5, "ωB97M(2)": 221.5, "CCSD(T)": 219.7}, "agreement": "The 5 values agree on its sign. They span 24 kJ/mol, or 11% of ωB97M-V's.", "its_parts_kJ_per_mol": {"ωB97M-V electronic energy": 234.5, "spin–orbit shift": -11.2, "PBE0-D3(BJ) zero-point energy": -13.7, "heating to 298 K": 2.2}, "PBE0-D3(BJ)_entropy_at_298_K_J_per_mol_K": 180, "ωB97M-V_Gibbs_energy_at_1_bar_kJ_per_mol": {"298 K": 158, "500 K": 121, "700 K": 84}, "D3(BJ)_dispersion's_part_of_PBE0's_value_kJ_per_mol": 12.1}, "the_broken_bond_in_PBE0-D3(BJ)": {"ligand": "NHMe", "distances_Å": {"Bi–N": 2.134}, "bond_order": 0.84, "relaxed_force_constant_N_per_m": 217, "ligand's_intrinsic_charge_e": -0.35, "ligand's_Bader_charge_e": -0.47, "electronic_energy_to_part_the_unrelaxed_fragments_kJ_per_mol": 240, "their_relaxation_afterwards_kJ_per_mol": {"the rest": -9, "the ligand": -4}}, "ceilings_on_the_rate": {"method": "A rough ceiling, as no path was searched: the equilibrium constant, times the rate at which the two products would rejoin if every collision of hard spheres 5 Å across did so, and at most kT/h. A barrier to rejoining, a change of spin or the need to line up makes the real rate lower, perhaps by powers of ten. It's the forward rate alone, in the high-pressure limit, so a small molecule at a reactor's pressure can be far slower, and a surface far faster. The rates aren't checked against measurements, and an error of 10 kJ/mol changes one 8-fold at 300 °C. The methods share their entropies, whose error can be tenfold too, and isn't in the spread.", "200 °C": {"log10_of_the_rate_per_s": {"ωB97M-V": -4.0, "PBE0-D3(BJ)": -3.4, "r²SCAN-D4": -2.4, "ωB97M(2)": -5.1, "CCSD(T)": -4.9}, "spread_across_methods_in_powers_of_ten": 2.6, "in_ωB97M-V": {"set_by": "the products' parting", "ΔH_kJ_per_mol": 210, "log10_of_the_prefactor_of_exp(−ΔH/RT)_per_s": 19.2}}, "300 °C": {"log10_of_the_rate_per_s": {"ωB97M-V": 0.0, "PBE0-D3(BJ)": 0.6, "r²SCAN-D4": 1.3, "ωB97M(2)": -0.8, "CCSD(T)": -0.7}, "spread_across_methods_in_powers_of_ten": 2.2, "in_ωB97M-V": {"set_by": "the products' parting", "ΔH_kJ_per_mol": 209, "log10_of_the_prefactor_of_exp(−ΔH/RT)_per_s": 19.1}}, "400 °C": {"log10_of_the_rate_per_s": {"ωB97M-V": 2.9, "PBE0-D3(BJ)": 3.4, "r²SCAN-D4": 4.0, "ωB97M(2)": 2.1, "CCSD(T)": 2.3}, "spread_across_methods_in_powers_of_ten": 1.9, "in_ωB97M-V": {"set_by": "the products' parting", "ΔH_kJ_per_mol": 208, "log10_of_the_prefactor_of_exp(−ΔH/RT)_per_s": 19.0}}}, "species": [{"species": "Bi(NHMe)3", "name": "tris(methylamido)bismuth", "formula": "C3H12BiN3", "spin": "singlet", "starts_relaxed": {"by the learned potential": 32, "by DFT, until clearly higher": 3}, "in_PBE0-D3(BJ)": {"bonds_to_the_centre": [{"ligand": "NHMe", "count": 3, "distances_Å": {"Bi–N": 2.134}, "bond_order": 0.84, "relaxed_force_constant_N_per_m": 217, "ligand's_intrinsic_charge_e": -0.35}], "angles_degrees": {"N–Bi–N": [86, 89, 103]}, "centre's_charge_e": {"intrinsic": 1.11, "Bader": 1.45}, "dipole_moment_D": 1.23, "highest_filled_level_eV": -6.02, "orbital_gap_eV": 5.36, "zero_point_energy_kJ_per_mol": 422.2, "entropy_at_298_K_J_per_mol_K": 456, "strongest_harmonic_infrared_bands_[cm⁻¹,km/mol]": [[440, 85], [1099, 210], [2975, 234], [2983, 89], [3046, 127]], "atoms_Å": "Bi 0.000 0.000 0.000; C -1.957 0.489 2.327; N -1.006 -0.484 1.819; H -2.880 0.593 1.739; H -1.479 1.470 2.370; H -2.249 0.228 3.349; H -1.429 -1.400 1.734; C 1.769 1.287 2.202; N 0.984 1.594 1.023; H 1.953 2.193 2.789; H 2.742 0.822 1.994; H 1.203 0.601 2.837; H 1.485 2.196 0.383; C 2.504 -1.796 -0.319; N 1.249 -1.678 0.398; H 2.326 -1.731 -1.396; H 2.958 -2.775 -0.139; H 3.255 -1.034 -0.066; H 1.389 -1.729 1.401"}}, {"species": "Bi(NHMe)2", "name": "bis(methylamido)bismuth", "formula": "C2H8BiN2", "spin": "doublet", "⟨S²⟩_in_ωB97M-V": 0.754, "starts_relaxed": {"by the learned potential": 32, "by DFT, until clearly higher": 3}, "in_PBE0-D3(BJ)": {"bonds_to_the_centre": [{"ligand": "NHMe", "count": 2, "distances_Å": {"Bi–N": 2.126}, "bond_order": 0.94, "relaxed_force_constant_N_per_m": 207, "ligand's_intrinsic_charge_e": -0.33}], "angles_degrees": {"N–Bi–N": [89]}, "centre's_charge_e": {"intrinsic": 0.67, "Bader": 0.92}, "centre's_intrinsic_spin_population": 0.88, "dipole_moment_D": 1.07, "highest_filled_level_eV": -4.82, "orbital_gap_eV": 2.71, "zero_point_energy_kJ_per_mol": 280.0, "entropy_at_298_K_J_per_mol_K": 391, "strongest_harmonic_infrared_bands_[cm⁻¹,km/mol]": [[432, 89], [1097, 68], [1106, 75], [2987, 234], [3046, 73]], "atoms_Å": "Bi 0.000 0.000 0.000; C -1.277 -0.164 -2.841; N -1.447 0.384 -1.509; H -1.542 -1.226 -2.930; H -0.233 -0.058 -3.140; H -1.882 0.395 -3.563; H -2.390 0.259 -1.165; C 1.346 2.183 -1.773; N 1.490 0.830 -1.270; H 1.975 2.331 -2.656; H 1.598 2.964 -1.044; H 0.311 2.341 -2.080; H 2.421 0.652 -0.919"}}, {"species": "NHMe", "name": "methylaminyl radical", "formula": "CH4N", "smiles": "C[NH]", "spin": "doublet", "⟨S²⟩_in_ωB97M-V": 0.754}], "run_times": ["search over shapes, conformers and spins, with the learned potential OrbMol-v2, 3 runs (6 to 19 atoms): 15 to 138 s each on 4 vCPUs (AMD EPYC).", "PBE0-D3(BJ) relaxations and vibrations, in the DFT code, 2 runs (13 to 19 atoms): 442 to 537 s each on 8 vCPUs (AMD EPYC).", "single points in four functionals, with PBE0's charges and bond orders, in the DFT code, 2 runs (13 to 19 atoms): 85 to 175 s each on 8 vCPUs (AMD EPYC).", "PBE0-D3(BJ) relaxations and vibrations, in the DFT code (6 atoms): 23 s on 4 vCPUs (AMD EPYC).", "single points in four functionals, with PBE0's charges and bond orders, in the DFT code (6 atoms): 20 s on 4 vCPUs (AMD EPYC).", "PBE0 single points without and with spin–orbit coupling, in the DFT code (19 atoms): 12 s on 8 vCPUs (AMD EPYC).", "CCSD(T) in a triple-zeta basis, and MP2 in a quadruple-zeta one, in the DFT code (19 atoms): 214 s on 32 vCPUs (AMD EPYC).", "PBE0 single points without and with spin–orbit coupling, in the DFT code, 2 runs (6 to 13 atoms): 8 to 42 s each on 4 vCPUs (AMD EPYC).", "CCSD(T) in a triple-zeta basis, and MP2 in a quadruple-zeta one, in the DFT code (13 atoms): 399 s on 16 vCPUs (AMD EPYC).", "CCSD(T) in a triple-zeta basis, and MP2 in a quadruple-zeta one, in the DFT code (6 atoms): 11 s on 4 vCPUs (AMD EPYC).", "PBE0-D3(BJ) single points of the two unrelaxed fragments, in the DFT code (13 atoms): 13 s on 4 vCPUs (AMD EPYC)."]}